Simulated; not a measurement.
{"series": "Crystals of Sc with 3 ligands bound by 2 N", "what_changes": "the ligands, or the crystal's form", "about": "These values are gathered from the members' own records, and the series may have further members that aren't given here. A pair of members is compared in the methods that have both. The methods disagree on it if two put it in opposite orders, each by more than any stated margin, and it's otherwise too close to tell if one is within that margin. Signs are counted likewise. A percentage is null where the mean size is within the margin. Agreement between methods doesn't show that they're right.", "quantities": [{"quantity": "the static energy of sublimation, in kJ/mol", "methods_and_checks": ["Plane-wave PAW DFT in VASP 6.6.1, at 520 eV, without spin–orbit coupling. rev-vdW-DF2 relaxed the crystal, with its cell and in its starting symmetry unless a mode at Γ proved clearly unstable, and the free molecule. r²SCAN-D4, r²SCAN+rVV10 and, in all but the dearest crystals, PBE0-D4 are single points on those structures. The compound is taken to stay this crystal and to evaporate whole: melting, other crystal forms, the loss of a ligand and decomposition weren't calculated, so a value doesn't show that it can be sublimed. In a check against measurements, rev-vdW-DF2 met our marks for enthalpies and temperatures, but missed our mark for changes between like compounds. They're mostly halides, carbonyls, cyclopentadienyls and β-diketonates, with no amide or alkoxide. Some vibrations, single points and gases' shapes were redone after its first scores. On 69 measured crystals the enthalpy's mean error was 13% in rev-vdW-DF2, 13% in r²SCAN-D4, 19% in r²SCAN+rVV10 and 11% in PBE0-D4, with biases of +8%, +3%, +17% and +3%. Part of that is the measurements', as two of one compound differ by 13% on average, in the 39 that have several. In rev-vdW-DF2 the change between 92 like pairs was off by 14 kJ/mol (81% of its mean size), with the right sign in 40 of the 53 changes of 10 kJ/mol or more. On 29, the kelvins at which a measured pressure is reached were off by 8%, 12%, 8% and 12%, in that order of methods, and the pressures by a mean 1.0, 1.6, 1.0 and 1.7 powers of ten. For the 16 metal-organics, hypothetical packings included, log10 of the calculated pressure over the measured one averaged +1.2, +1.9, +0.1 and +2.4, and 9 M(acac)3's entropies of sublimation were 12 to 20% too high, which r²SCAN+rVV10's high enthalpies offset. Hypothetical packings were off by 24% in 25 enthalpies and 15% in 6 temperatures, in rev-vdW-DF2. The worst temperature, ZrBr4's, was off by -44%."], "members": [{"member": "Sc(C8H17N2)3 (C8H17N2 is CC[N-]C(C)=NC(C)(C)C) in P2_1/c, hypothetical, packed as its analogue in COD 4331683", "rev-vdW-DF2": 140.2, "r²SCAN-D4": 125.5, "r²SCAN+rVV10": 150.4, "PBE0-D4": 111.3}, {"member": "Sc(iPr-guan)3 (iPr-guan is CC(C)N=C(N(C)C)[N-]C(C)C) in P-1, COD 7020314", "rev-vdW-DF2": 150.5, "r²SCAN-D4": 132.7, "r²SCAN+rVV10": 158.8, "PBE0-D4": 120.5}, {"member": "Sc(C12H19N2)3 (C12H19N2 is CC(C)N=C(C#CC1CC1)[N-]C(C)C) in P-1, hypothetical, packed as its analogue in COD 7054823", "rev-vdW-DF2": 197.5, "r²SCAN-D4": 171.1, "r²SCAN+rVV10": 203.4, "PBE0-D4": 158.7}, {"member": "Sc(C12H24N3)3 (C12H24N3 is CC(C)N=C([N-]C(C)C)N1CCCCC1) in P-1, hypothetical, packed as its analogue in COD 4131936", "rev-vdW-DF2": 178.4, "r²SCAN-D4": 151.7, "r²SCAN+rVV10": 183.7, "PBE0-D4": 141.4}, {"member": "Sc(C13H28N3)3 (C13H28N3 is CC(C)N=C([N-]C(C)C)N(C(C)C)C(C)C) in P2_1/c, hypothetical, packed as its analogue in COD 4131937", "rev-vdW-DF2": 178.0, "r²SCAN-D4": 150.1, "r²SCAN+rVV10": 184.7, "PBE0-D4": 138.8}], "agreement": {"margin": 2.0, "all methods": {"on_each_member's_sign": {"agree": 5, "disagree": 0}, "on_each_pair's_order": {"agree": 9, "disagree": 0, "too_close_to_tell": 1}}, "r²SCAN-D4 against rev-vdW-DF2": {"on_each_member's_sign": {"agree": 5, "disagree": 0}, "on_each_pair's_order": {"agree": 9, "disagree": 0, "too_close_to_tell": 1}, "mean_difference": -22.7, "mean_absolute_difference_as_percent_of_the_mean_size": 13.4, "mean_absolute_difference_in_changes_between_members_as_percent_of_their_mean_size": 24.8}, "r²SCAN+rVV10 against rev-vdW-DF2": {"on_each_member's_sign": {"agree": 5, "disagree": 0}, "on_each_pair's_order": {"agree": 9, "disagree": 0, "too_close_to_tell": 1}, "mean_difference": 7.28, "mean_absolute_difference_as_percent_of_the_mean_size": 4.3, "mean_absolute_difference_in_changes_between_members_as_percent_of_their_mean_size": 8.6}, "PBE0-D4 against rev-vdW-DF2": {"on_each_member's_sign": {"agree": 5, "disagree": 0}, "on_each_pair's_order": {"agree": 9, "disagree": 0, "too_close_to_tell": 1}, "mean_difference": -34.8, "mean_absolute_difference_as_percent_of_the_mean_size": 20.6, "mean_absolute_difference_in_changes_between_members_as_percent_of_their_mean_size": 20.6}}}]}